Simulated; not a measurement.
{"formula": "BiHgO2Br", "space_group": "P2_1/m", "property": "band gap", "method": {"name": "HSE06, without phonons or spin–orbit coupling, but for the values that name the coupling", "program": "dft", "known_error": "In our tests on 150 semiconductors to which it gave 1 to 4 eV, HSE06 missed the measured gap by 0.3 eV on average, and was up to about 1 eV too narrow in ionic ones."}, "notes": ["HSE06's band edges were sought on its k-mesh, at points where the ground state's bands lie at or near their edges, and where its own levels pointed to a narrower gap. So a place that symmetry doesn't fix is usually taken from those bands, and is only rough.", "The change that spin–orbit coupling makes to the gap is from HSE06 made self-consistent with it.", "In our tests on 16 gaps under 4 eV, HSE06 with the coupling was 0.2 eV narrower than measured on average, and it can be 1 eV narrower in an ionic crystal.", "Coordinates of k are in the reciprocal axes of the conventional cell."], "structure": {"cell": {"a": 6.448, "b": 4.216, "c": 7.635, "beta": 100.2}, "sites": [["Bi", "2e", 0.1775, 0.25, 0.4057], ["Hg", "2e", 0.1667, 0.25, 0.912], ["O", "2e", 0.9482, 0.25, 0.5844], ["O", "2e", 0.9879, 0.25, 0.1465], ["Br", "2e", 0.5304, 0.25, 0.8001]], "relaxed_in": "r²SCAN+rVV10", "starting_structure": "a calculated one, made by putting other elements into a structure from the Materials Project or the Crystallography Open Database and relaxing it with the learned potential PET-OMat"}, "values": {"band_gap_eV": 2.64, "gap_type": "indirect", "valence_top_at": "zone-boundary point k = (0.5, 0, −0.5)", "conduction_bottom_at": "zone-boundary point k = (0, 0, 0.5)", "least_direct_gap_eV": 3.1, "least_direct_gap_at": "near k = (0.08, 0, −0.52)", "band_gap_with_spin_orbit_eV": 2.57, "least_direct_gap_with_spin_orbit_eV": 3.04}, "ground_state": {"method": "r²SCAN+rVV10", "program": "dft", "energy_above_hull_meV_per_atom": 16, "band_gap_eV": 1.99, "band_gap_with_spin_orbit_eV": 1.93, "magnetic_order": "none"}, "run_times": {"this_property": ["HSE06 single point with band energies, 2 runs (10 atoms): 14 s (24 k-points, bands at 2 k-points) and 21 s (48 k-points, bands at 5 k-points) on 16 vCPUs (AMD EPYC).", "HSE06+SOC single point with band energies (10 atoms, 24 k-points, bands at 2 k-points): 92 s on 16 vCPUs (AMD EPYC).", "Together these used 34 vCPU-minutes."]}}